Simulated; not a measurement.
{"formula": "NiO2", "space_group": "P6_3mc", "property": "piezoelectric response", "method": {"name": "r²SCAN+U+rVV10 (U = 2.4 eV on Ni), from the Berry phases and stresses of strained cells, the Born charges and the vibrations at Γ, at 0 K, with the response to a field in r²SCAN+U (U = 2.4 eV on Ni)", "program": "dft", "known_error": "In our tests of r²SCAN on three crystals like wurtzite, d₃₃ was 2 to 20% from the measured one, and a soft crystal's coefficients, or those whose electrons' and atoms' parts largely cancel, can be much further off."}, "notes": ["The coefficients are the independent ones of one domain, in Voigt's notation, with x along a and y in the plane of a and b. e is for a held strain, and d for a free crystal. Both change sign in the inverted crystal.", "The remaining notes are on the crystal's structure and ground state.", "In a compound of low-spin Fe, Co or Ni without moments, the gap in r²SCAN+U+rVV10 can be too wide as well as too narrow."], "caution": "Some of these results are doubtful; see the notes after them.", "structure": {"cell": {"a": 2.77, "c": 8.703}, "sites": [["Ni", "2b", "1/3", "2/3", 0], ["O", "2a", 0, 0, 0.1085], ["O", "2b", "1/3", "2/3", 0.3916]], "relaxed_in": "r²SCAN+U+rVV10 (U = 2.4 eV on Ni)", "starting_structure": "a calculated one from the Alexandria database"}, "values": {"largest_longitudinal_e_C_per_m2": 0.08, "largest_longitudinal_d_pC_per_N": 3.0, "largest_shear_d_pC_per_N": 7.7, "size_of_hydrostatic_d_pC_per_N": 0.0, "largest_longitudinal_g_mV_m_per_N": 28.9, "largest_thickness_coupling_k2_percent": 0.0, "largest_shear_thickness_coupling_k2_percent": 0.5, "largest_clamped_film_e31f_C_per_m2": 0.11, "largest_harvesting_figure_GPa": 0.15, "e_C_per_m2": {"e15": 0.1, "e31": 0.01, "e33": 0.0}, "d_pC_per_N": {"d15": 7.7, "d31": 0.0, "d33": -0.1}, "elastic_constants_GPa": {"C11": 396, "C12": 97.2, "C13": 24.0, "C33": 48.8, "C44": 13.1}}, "ground_state": {"method": "r²SCAN+U+rVV10", "program": "dft", "energy_above_hull_meV_per_atom": 155, "magnetic_order": "none"}, "notes_on_the_results": {"notes": ["The longitudinal e is largest in size along any direction 55° from c, at +0.08 C/m². Of that, +0.03 comes from the electrons with the atoms held, and +0.05 from the atoms' shifts.", "A plate's most nearly longitudinal thickness vibration has a coupling k² of under 0.1%, however the plate is cut. A shear thickness vibration's k² is up to 0.5%, with the normal along any direction normal to c. Its motion is along (x, y, z) = (0.00, 0.00, 1.00) if the normal lies along x, with an e of 0.10 C/m² in size and a stiffness at zero field of 13.1 GPa. The static permittivity along that normal is 16.8.", "In a film that its substrate holds in the plane, the transverse coefficient e₃₁,f, which is the charge on its faces for a stretch in the plane, is up to 0.11 C/m² in size, with the film's normal along any direction 53° from c. With that normal, e₃₁,f is −0.11 C/m² for a stretch along (x, y, z) = (−0.60, 0.00, 0.80) if the normal lies between x and z, against −0.03 for one across that. Of the −0.11, −0.05 comes from the electrons with the atoms held, and −0.06 from the atoms' shifts, to which the vibration at 545 cm⁻¹ (100% O, by kinetic energy) gives −0.13. The harvesting figure e₃₁,f²/ε is up to 0.15 GPa, with the normal along any direction 28° from c, where e₃₁,f is 0.10 C/m² in size and the film's relative permittivity is 7.1.", "In size, the largest longitudinal d is 3.0 pC/N, along any direction 55° from c. The largest voltage coefficient g of a plate with electrodes on its faces, which is d over the free crystal's permittivity, both along its normal, is 28.9 mV m/N, along any direction 43° from c. The largest shear coefficient of any cut is 7.7 pC/N in size, with the field along any direction normal to c, and the shear in a plane that contains the field. The hydrostatic coefficient, which is the polarisation that an equal pressure on all sides gives, is 0.0 pC/N in size. For a field along the polar axis, in whichever sense gives the larger result, the least of the three principal strain coefficients is 0.0 pC/N. That is no further from zero than its error of 0.8 pC/N, so its sign isn't settled."]}, "run_times": {"this_property": ["r²SCAN+U+rVV10 finite-difference Γ-point phonons with their ground state (6 atoms, 300 k-points): 10 s on 16 vCPUs (AMD EPYC).", "r²SCAN+U DFPT permittivity and Born charges with their ground state (6 atoms, 300 k-points, further k-points of its own for the field's response): 37 s on 4 vCPUs (AMD EPYC).", "r²SCAN+U+rVV10 single point with Berry-phase polarisation, 5 runs (6 atoms, 576 k-points): 10 to 21 s each on 4 vCPUs (AMD EPYC), summing to 72 s.", "Together these used 9.9 vCPU-minutes."]}}